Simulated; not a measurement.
{"formula": "SrLaMgNbO6", "space_group": "I-4", "property": "Seebeck coefficient against doping and temperature", "of": {"carriers": "electrons"}, "method": {"name": "Boltzmann equation at a constant relaxation time, on r²SCAN's bands with spin–orbit coupling", "program": "The DFT code and BoltzTraP2 26.3.1", "known_error": "In our only tests with gaps over 1 eV in r²SCAN, on three oxides and TiCoSb, whose gaps reach 2.2 eV, it fell short of all 14 measured coefficients, typically by a third."}, "notes": ["BoltzTraP2 interpolated the bands from 158 k-points that symmetry leaves distinct, and misses further points near the edges by about 1 meV.", "Each mass is that of one parabolic band with as many electrons and the same conductivity or Seebeck coefficient.", "The values without an axis are for grains of all orientations side by side.", "While one sign of carrier conducts, the coefficient depends on how the relaxation time changes with energy, and not on its length. The second set of values has scattering in proportion to the density of states, which in doped crystals missed measurements by more, nearly always falling short, and sometimes had the wrong sign.", "Doping only moves the Fermi level in the static crystal's bands, which is crude at 10²¹ per cm³. Phonon drag and polarons are left out, and whether the crystal can be so doped or so heated isn't calculated.", "The remaining notes are on the crystal's structure and ground state.", "In a wide-gap oxide of Ti, V, Nb, Ta, Mo or W, the gap in r²SCAN is typically 0 to 15% below the measured edge of absorption, by our tests."], "caution": "Some of these results are doubtful; see the notes after them.", "structure": {"cell": {"a": 5.595, "c": 8.054}, "sites": [["Sr", "2a", 0, 0, 0], ["La", "2b", 0, 0, 0.5], ["Mg", "2c", 0, 0.5, 0.25], ["Nb", "2d", 0, 0.5, 0.75], ["O", "4f", 0, 0.5, 0.5041], ["O", "8g", 0.1883, 0.1996, 0.7405]], "relaxed_in": "r²SCAN", "starting_structure": "a calculated one from the Alexandria database"}, "values": {"net_doping_per_cm3": [1e+18, 1e+19, 1e+20, 1e+21], "seebeck_coefficient_microvolt_per_K": {"300 K": [-682, -484, -289, -122], "600 K": [-774, -576, -379, -189], "900 K": [-820, -621, -423, -228]}, "seebeck_coefficient_with_scattering_by_density_of_states_microvolt_per_K": {"300 K": [-617, -419, -226, -64], "600 K": [-708, -510, -313, -127], "900 K": [-762, -563, -366, -173]}, "seebeck_coefficient_by_axis_microvolt_per_K": {"a": {"300 K": [-686, -488, -293, -128], "600 K": [-782, -584, -386, -197], "900 K": [-827, -629, -431, -236]}, "c": {"300 K": [-678, -480, -285, -116], "600 K": [-766, -568, -370, -181], "900 K": [-811, -613, -415, -220]}}, "conductivity_over_relaxation_time_1e18_per_ohm_m_s": {"300 K": [0.015, 0.15, 1.5, 13], "600 K": [0.011, 0.11, 1.1, 10], "900 K": [0.0087, 0.087, 0.86, 8.0]}, "conductivity_over_relaxation_time_by_axis_1e18_per_ohm_m_s": {"a": {"300 K": [0.011, 0.11, 1.1, 10], "600 K": [0.009, 0.09, 0.89, 8.3], "900 K": [0.007, 0.07, 0.7, 6.6]}, "c": {"300 K": [0.022, 0.22, 2.2, 19], "600 K": [0.016, 0.16, 1.6, 15], "900 K": [0.012, 0.12, 1.2, 11]}}, "fermi_level_above_the_conduction_band_bottom_eV": {"300 K": [-0.14, -0.08, -0.02, 0.07], "600 K": [-0.35, -0.23, -0.1, 0.03], "900 K": [-0.58, -0.4, -0.22, -0.03]}, "conductivity_mass_in_electron_masses": {"300 K": [1.9, 1.9, 1.9, 2.2], "600 K": [2.5, 2.5, 2.5, 2.7], "900 K": [3.2, 3.3, 3.3, 3.5]}, "seebeck_mass_in_electron_masses": {"300 K": [4.3, 4.3, 4.3, 4.6], "600 K": [4.4, 4.4, 4.4, 4.4], "900 K": [4.2, 4.2, 4.2, 4.1]}, "highest_power_factor_over_relaxation_time_1e10_W_per_m_K2_s": {"300 K": 20, "600 K": 37, "900 K": 42}, "doping_at_that_power_factor_per_cm3": {"300 K": 8e+20, "600 K": 1e+21, "900 K": 1e+21}, "seebeck_coefficient_at_that_power_factor_microvolt_per_K": {"300 K": -136, "600 K": -189, "900 K": -228}, "gap_of_these_bands_eV": 4.03}, "ground_state": {"method": "r²SCAN", "program": "dft", "energy_above_hull_meV_per_atom": 1, "magnetic_order": "none"}, "notes_on_the_results": {"notes": ["The bands have a gap of 4.03 eV, against a gap of 4.04 eV without spin–orbit coupling. r²SCAN puts empty f bands too low and filled ones too high, so these results would be unreliable if the narrow f bands of La lay near a band edge, which this calculation doesn't tell.", "Within 0.3 eV of their bottom, the conduction bands have minima at the zone-boundary point k = (0.5, 0.5, 0) (2 valleys), at the zone-boundary point k = (0, 0, 1) (one valley, 0.11 eV higher), at Γ (one valley, 0.15 eV higher) and at Γ (one valley, 0.28 eV higher). Here k is in the reciprocal axes of the conventional cell. Valleys with a barrier of under 15 meV between them count as one.", "The highest power factor is sought among the dopings of 10¹⁷ to 10²¹ per cm³ that give the coefficient the carriers' own sign, and leave the Fermi level within 0.5 eV of the gap. At 600 and 900 K it is still rising at one of those limits."]}, "run_times": {"this_property": ["r²SCAN+SOC single point with band energies, 2 runs (10 atoms, 4×4×4 k-mesh): 15 s (bands at 48 k-points) and 34 s (bands at 139 k-points) on 16 vCPUs (Intel Xeon).", "r²SCAN+SOC single point with band energies (10 atoms, 4×4×4 k-mesh, bands at 3 k-points): 22 s on 4 vCPUs (Intel Xeon).", "BoltzTraP2, band interpolation and Boltzmann transport (10 atoms, 26 bands, 158 irreducible k-points): 11 s on 4 vCPUs (AMD EPYC).", "BoltzTraP2, band interpolation and search for valleys (10 atoms, 26 bands, 158 irreducible k-points): 5 s on 4 vCPUs (AMD EPYC).", "Together these used 16 vCPU-minutes."]}}